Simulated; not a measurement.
{"formula": "VW2B4", "space_group": "Immm", "property": "Bader charges", "method": {"name": "r²SCAN, with Bader's analysis of the density", "program": "our DFT code", "known_error": "In our tests on over 100 crystals, our DFT code's and VASP's mean charges of an element differed by 0.01 e in the median, and by about 0.3 e at most, in perchlorates, where our DFT code's match a calculation with all the electrons."}, "notes": ["Sites are numbered by element in the order of the structure's list, and are given only where an element's atoms differ by 0.05 e or more.", "A Bader charge is not an oxidation state: in a salt it's usually smaller, and in an alloy it also counts how the atoms share the space.", "Our own script averages the atoms' charges, and gives any maximum of the density on a bond between two like atoms of a non-metal or metalloid to those atoms.", "Electrons between the atoms, as in an electride, count as an atom's unless the density has a maximum there.", "The values leave out spin–orbit coupling."], "caution": "The crystal's structure or ground state is in some doubt; see the notes after the results.", "structure": {"cell": {"a": 3.049, "b": 3.118, "c": 13.687}, "sites": [["V", "2a", 0, 0, 0], ["W", "4j", 0.5, 0, 0.1851], ["B", "4i", 0, 0, 0.4373], ["B", "4j", 0.5, 0, 0.369]], "relaxed_in": "r²SCAN", "starting_structure": "a calculated one, made by putting other elements into a structure from the Materials Project or the Crystallography Open Database and relaxing it with the learned potential PET-OMat"}, "values": {"mean_charges_e": {"V": 1.32, "W": 0.78, "B": -0.72}, "charges_of_unlike_sites_e": {"B1": -0.67, "B2": -0.77}, "mean_basin_volumes_Å3": {"V": 8.2, "W": 12.8, "B": 7.8}}, "ground_state": {"method": "r²SCAN", "program": "our DFT code", "energy_above_hull_meV_per_atom": 32, "magnetic_order": "antiferromagnetic"}, "notes_on_the_results": {"notes": ["The remaining notes are on the crystal's structure and ground state.", "Only some starts reach its moments, and DFT often gives such a metal moments that the real one lacks, so this one's may not be real."]}, "run_times": {"this_property": ["Our DFT code, r²SCAN single point with Bader charges (14 atoms, 800 k-points, spin-polarised): 43 s on 16 vCPUs (AMD EPYC)."]}}